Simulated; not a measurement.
{"material": "ScAl", "space_group": "Pm-3m (221)", "method": "Plane-wave PAW DFT in our DFT code, on a perfect, fully ordered crystal, which may really be disordered, or stable only at another pressure or temperature. The main method, r²SCAN, relaxed it at 0 K within its space group, and searched its primitive cell for a lower electronic or magnetic state. Its Fermi surface is in r²SCAN, PBEsol, LAK (the meta-GGA of Lebeda, Aschebrock and Kümmel) and HSE06, all from that structure and any moments, with no further search. Spin–orbit coupling is left out unless it's named. The interpolated bands were cut into sheets at a row of energies, for a thermal mean at 295 K, and Chambers's formula was summed over the electrons' semiclassical orbits on them, without magnetic breakdown. Except in any section on phonons, the scattering isn't calculated. Every state is assumed to have either the same mean free path λ or the same relaxation time, whose size then cancels from the weak-field Hall coefficient.", "definitions": "The Hall tensor R is that of E = (R B) × J, and is negative for electrons. Its mean is a third of its trace. The Hall density is 1/|eR|, from that mean, and counts the carriers only for a single round pocket. ρλ is the resistivity times an equal path, and its mean is that of the mean conductivity. The Hall mobility is the size of the mean R over the mean resistivity, so in an anisotropic metal it mixes directions. It's left out where the anisotropy is extreme, or puts it above the mobility for every choice of axes. The ballistic conductance is per area of the named plane. x lies along a, y in the plane of a and b, and z at right angles to both.", "tests": "Our tests, as shares of a Hall tensor's largest component (or of 0.5e-10 m³/C, if that is more), for assumed scattering: in the main method, finer meshes and sheets moved about 4,000 metals' tensors at 0 K by a median 0.3%, about one in 100 by over 10%, and the worst by 56%. Our own sum over the triangles stands in for the orbits where the usual sheets failed, where ρλ differs over tenfold between directions, or where the tensors at 0 and 295 K lie very far apart. In PBEsol, VASP with BoltzTraP2 repeated 131 cells of up to 8 atoms within a median 2.5% for equal paths and 5% for equal times, though a tenth were over about 20% off, and the worst 73%. The finer settings moved the mean transverse magnetoresistance at 100 T nm by a median 0.3% of itself and up to 20%, where it's over 0.001%. HSE06's k-mesh is twice as coarse as the others', and neither it nor the phonons' meshes were tested.", "lab_check": "Our Hall coefficients missed their lab check, which was fixed beforehand for equal paths. In 15 nonmagnetic compounds at room temperature, two of them silicides and none an aluminide, the main method's differed from the measured ones by a median 59%, with one sign wrong, and 5 of 14 elements' signs were wrong too. For equal times the compounds' differed by 57%, with no sign wrong. With the phonons' own scattering they differed by 39%, with no sign wrong, in the 14 that gave a value. Most of the measurements are of films or were read off figures, and three doubtful ones were left out. Other studies of three of our worst misses, which we looked for only afterwards, differ from those used by up to tenfold and lie nearer to ours, so these figures may overstate our errors up to twofold.", "series": ["The Al–Sc system: Hall coefficients", "Crystals in Pm-3m with 1 Al and 1 X in the primitive cell: Hall coefficients", "Crystals in Pm-3m with 1 Sc and 1 X in the primitive cell: Hall coefficients"], "doubts": ["Some of these results are doubtful; see the notes after them."], "with_the_phonons'_scattering": {"method": "The linearised Boltzmann equation was solved at 295 K, at each functional's own 0 K lattice and without spin–orbit coupling, with harmonic phonons and their couplings from density-functional perturbation theory. It leaves out thermal expansion, anharmonicity, defects and all other scattering. The mean free path is ρλ over the resistivity, averaged over three axes.", "doubts": ["Some of these results are doubtful; see the notes after them."], "by_method": {"r²SCAN": {"Hall_coefficient_1e-10_m3_C": -0.154, "resistivity_uohm_cm": 14.5, "mean_free_path_nm": 13.6, "Hall_mobility_cm2_V_s": 1.1, "cell_lengths_A": [3.37, 3.37, 3.37]}, "PBEsol": {"Hall_coefficient_1e-10_m3_C": -0.448, "resistivity_uohm_cm": 15.4, "mean_free_path_nm": 13.0, "Hall_mobility_cm2_V_s": 2.9, "cell_lengths_A": [3.345, 3.345, 3.345]}, "RPBE": {"Hall_coefficient_1e-10_m3_C": -0.792, "resistivity_uohm_cm": 16.8, "mean_free_path_nm": 11.6, "Hall_mobility_cm2_V_s": 4.7, "cell_lengths_A": [3.411, 3.411, 3.411]}}, "the_resistivity's_lab_check": "This method missed its lab check. At room temperature the main method differed from the measured phonon-limited resistivities of 10 compounds by a factor of 1.6 on average (7 too low). Studies of one compound can differ by 70%. It differed from 16 less certain values, most of which include defects' resistance, by a factor of 1.9 on average (15 too low).", "notes_on_the_results": {"doubts": ["In r²SCAN the program puts the Hall tensor's numerical error at over 5%."]}}, "Hall_coefficient_at_295_K_for_assumed_scattering_1e-10_m3_C": {"r²SCAN": {"equal_mean_free_paths": -0.689, "equal_relaxation_times": -1.96}, "PBEsol": {"equal_mean_free_paths": -0.888, "equal_relaxation_times": -3.35}, "LAK": {"equal_mean_free_paths": -0.594, "equal_relaxation_times": -0.927}, "HSE06": {"equal_mean_free_paths": -0.778, "equal_relaxation_times": -1.44}}, "its_mean_for_equal_paths": {"sign": "All 4 methods with a value have it negative, though they share that assumption.", "range_across_methods_1e-10_m3_C": 0.294, "as_percent_of_their_mean_size": 40.0}, "from_that_mean": {"r²SCAN": {"sign": "as of electrons", "Hall_density_1e22_per_cm3": 9.06, "Hall_density_per_atom": 1.73, "Hall_mobility_for_each_nm_of_path_cm2_V_s": 0.35}, "PBEsol": {"sign": "as of electrons", "Hall_density_1e22_per_cm3": 7.03, "Hall_density_per_atom": 1.35, "Hall_mobility_for_each_nm_of_path_cm2_V_s": 0.45}, "LAK": {"sign": "as of electrons", "Hall_density_1e22_per_cm3": 10.5, "Hall_density_per_atom": 2.01, "Hall_mobility_for_each_nm_of_path_cm2_V_s": 0.295}, "HSE06": {"sign": "as of electrons", "Hall_density_1e22_per_cm3": 8.02, "Hall_density_per_atom": 1.54, "Hall_mobility_for_each_nm_of_path_cm2_V_s": 0.398}}, "by_band_in_r²SCAN_for_equal_paths": {"about": "The bands near the Fermi level, upwards in energy, but for those with next to no part. Two that a screw axis sticks together on a face of the zone count as one.", "bands": [{"percent_of_the_conductivity": 48.5, "part_of_the_mean_Hall_coefficient_1e-10_m3_C": 4.59}, {"percent_of_the_conductivity": 51.5, "part_of_the_mean_Hall_coefficient_1e-10_m3_C": -5.28}]}, "magnetoresistance": {"about": "The rise of the resistivity in a field, in % and to no finer than 0.001, for equal paths. It depends only on the field times the path. A mean is over fields and currents along x, y and z. These values have no lab check.", "transverse_mean": {"r²SCAN": {"100 T nm": 0.29, "1000 T nm": 26.0}, "PBEsol": {"100 T nm": 0.3, "1000 T nm": 27.0}, "LAK": {"100 T nm": 0.29, "1000 T nm": 26.0}, "HSE06": {"100 T nm": 0.29, "1000 T nm": 26.0}}, "longitudinal_mean": {"r²SCAN": {"100 T nm": 0.006, "1000 T nm": 0.17}, "PBEsol": {"100 T nm": 0.008, "1000 T nm": 0.17}, "LAK": {"100 T nm": 0.006, "1000 T nm": 0.17}, "HSE06": {"100 T nm": 0.005, "1000 T nm": 0.17}}}, "Fermi_surface": {"r²SCAN": {"rho_lambda_1e-16_ohm_m2": 19.7, "mean_speed_1e5_m_s": 5.39, "ballistic_conductance_1e15_S_m2": {"(001)": 0.377, "(110)": 0.385, "(111)": 0.378}}, "PBEsol": {"rho_lambda_1e-16_ohm_m2": 19.7, "mean_speed_1e5_m_s": 4.98, "ballistic_conductance_1e15_S_m2": {"(001)": 0.374, "(110)": 0.384, "(111)": 0.377}}, "LAK": {"rho_lambda_1e-16_ohm_m2": 20.1, "mean_speed_1e5_m_s": 5.64, "ballistic_conductance_1e15_S_m2": {"(001)": 0.369, "(110)": 0.376, "(111)": 0.37}}, "HSE06": {"rho_lambda_1e-16_ohm_m2": 19.6, "mean_speed_1e5_m_s": 6.46, "ballistic_conductance_1e15_S_m2": {"(001)": 0.379, "(110)": 0.387, "(111)": 0.381}}}, "at_0_K": {"Hall_coefficient_1e-10_m3_C": {"r²SCAN": {"equal_mean_free_paths": -0.681, "equal_relaxation_times": -1.97}}, "largest_change_of_a_component_with_finer_meshes_and_sheets_in_r²SCAN": {"equal_mean_free_paths": {"1e-10_m3_C": 0.003, "percent_of_the_largest_component": 0.4}, "equal_relaxation_times": {"1e-10_m3_C": 0.0, "percent_of_the_largest_component": 0.0}}}, "copper_calculated_likewise": {"Hall_coefficient_at_295_K_1e-10_m3_C": {"with_the_phonons'_scattering": {"r²SCAN": -0.399, "PBEsol": -0.389, "RPBE": -0.477}, "equal_mean_free_paths": {"r²SCAN": -0.357, "PBEsol": -0.358, "LAK": -0.35, "HSE06": -0.375}, "equal_relaxation_times": {"r²SCAN": -0.452, "PBEsol": -0.453, "LAK": -0.444, "HSE06": -0.472}}, "transverse_magnetoresistance_at_100_T_nm_percent": {"r²SCAN": 0.027, "PBEsol": 0.027, "LAK": 0.027, "HSE06": 0.028}}, "structure_in_r²SCAN": {"conventional_cell": {"lengths_A": [3.3703, 3.3703, 3.3703], "angles_deg": [90.0, 90.0, 90.0]}, "primitive_vectors_A": [[3.3703, 0.0, 0.0], [0.0, 3.3703, 0.0], [0.0, 0.0, 3.3703]], "fractional_sites": [["Sc", 0.5, 0.5, 0.5], ["Al", 0.0, 0.0, 0.0]]}, "notes_on_the_results": {"doubts": ["In r²SCAN its bands' parts of the mean Hall coefficient for equal paths nearly cancel, so unequal scattering could change even its sign."]}, "run_times": ["r²SCAN relaxation of the crystal, with a search for lower electronic states, in our DFT code (2 atoms): 15 s on 16 vCPUs (AMD EPYC).", "r²SCAN Fermi sheets at 295 K, with their orbits in a magnetic field, in our DFT code (2 atoms): 10 s on 16 vCPUs (AMD EPYC).", "r²SCAN Fermi sheets at 0 K, with their orbits in a magnetic field, in our DFT code, 2 runs (2 atoms): 5 to 13 s each on 16 vCPUs (AMD EPYC, Intel Xeon).", "PBEsol Fermi sheets at 295 K, with their orbits in a magnetic field, in our DFT code (2 atoms): 18 s on 16 vCPUs (Intel Xeon).", "LAK Fermi sheets at 295 K, with their orbits in a magnetic field, in our DFT code (2 atoms): 10 s on 16 vCPUs (Intel Xeon).", "HSE06 Fermi sheets at 295 K, with their orbits in a magnetic field, in our DFT code (2 atoms): 23 s on 16 vCPUs (Intel Xeon).", "r²SCAN phonons and their Hall coefficient, in our DFT code (2 atoms): 237 s on 32 vCPUs (Intel Xeon).", "PBEsol relaxation of the crystal, with a search for lower electronic states, in our DFT code (2 atoms): 18 s on 32 vCPUs (AMD EPYC).", "PBEsol phonons and their Hall coefficient, in our DFT code (2 atoms): 484 s on 32 vCPUs (AMD EPYC 9755).", "RPBE relaxation of the crystal, with a search for lower electronic states, in our DFT code (2 atoms): 17 s on 32 vCPUs (AMD EPYC).", "RPBE phonons and their Hall coefficient, in our DFT code (2 atoms): 220 s on 32 vCPUs (AMD EPYC 9755)."]}